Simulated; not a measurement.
{"formula": "ThSnI6", "space_group": "P-31c", "property": "Bader charges", "method": {"name": "r²SCAN+rVV10, with Bader's analysis of the density", "program": "our DFT code", "known_error": "In our tests on over 100 crystals, our DFT code's and VASP's mean charges of an element differed by 0.01 e in the median, and by about 0.3 e at most, in perchlorates, where our DFT code's match a calculation with all the electrons."}, "notes": ["A Bader charge is not an oxidation state: in a salt it's usually smaller, and in an alloy it also counts how the atoms share the space.", "Our own script averages the atoms' charges, and gives any maximum of the density on a bond between two like atoms of a non-metal or metalloid to those atoms.", "The values leave out spin–orbit coupling.", "The remaining notes are on the crystal's structure and ground state.", "The gap of a halide in r²SCAN+rVV10 is typically 25 to 35% too narrow, by our tests.", "With spin–orbit coupling a gap in r²SCAN+rVV10 is usually too narrow, so it needn't be nearer the real one than the gap without."], "values": {"mean_charges_e": {"Th": 2.23, "Sn": 1.02, "I": -0.54}, "mean_basin_volumes_Å3": {"Th": 23.2, "Sn": 25.1, "I": 49.6}}, "structure": {"cell": {"a": 7.571, "c": 13.997}, "sites": [["Th", "2c", "1/3", "2/3", 0.25], ["Sn", "2b", 0, 0, 0], ["I", "12i", -0.0092, 0.3415, 0.1257]], "relaxed_in": "r²SCAN+rVV10", "starting_structure": "a calculated one from the Materials Project"}, "ground_state": {"method": "r²SCAN+rVV10", "program": "our DFT code", "energy_above_hull_meV_per_atom": 39, "magnetic_order": "none"}, "run_times": {"this_property": ["Our DFT code, r²SCAN+rVV10 single point with Bader charges (16 atoms, 75 k-points): 23 s on 16 vCPUs (AMD EPYC)."]}}